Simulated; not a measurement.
{"formula": "Ba2SmOsO6", "space_group": "Fm-3m", "property": "band gap", "method": {"name": "HSE06, without phonons or spin–orbit coupling", "program": "our DFT code", "known_error": "In our one test on a magnet of a 4d or 5d metal HSE06's gap was about 2 eV wider than the measured one, and in 44 magnetic insulators of 3d metals it missed by 0.7 eV on average."}, "notes": ["Whether the gap is direct is judged in the zone of the magnetic cell, which is twice as large as the crystal's primitive cell and folds its bands.", "Real 4f levels can lie within the gap, and absorb light below it.", "Spin–orbit coupling, which is left out, may change this gap.", "The remaining notes are on the crystal's structure and ground state.", "Sm is calculated as trivalent, with its 4f electrons held in the core, so their moment and levels are left out. Its PAW file is pslibrary's, regenerated with an added f projector that was set by agreement with VASP.", "The ground state's values with spin–orbit coupling are our DFT code's without it, plus the changes that VASP finds in r²SCAN, since our DFT code can't add it with our PAW files that hold 4f electrons in the core.", "The magnetic orders were compared without spin–orbit coupling, which is strong on Os, and can change which is lowest.", "r²SCAN can choose the wrong magnetic order, or give one to a crystal that really has none."], "values": {"band_gap_eV": 1.88, "gap_type": "indirect", "least_direct_gap_eV": 2.14, "band_gap_with_spin_orbit_eV": null}, "structure": {"cell": {"a": 8.473}, "sites": [["Ba", "8c", 0.25, 0.25, 0.25], ["Sm", "4a", 0, 0, 0], ["Os", "4b", 0.5, 0.5, 0.5], ["O", "24e", 0.2685, 0, 0]], "relaxed_in": "r²SCAN", "starting_structure": "a calculated one from the Materials Project"}, "ground_state": {"method": "r²SCAN", "program": "our DFT code", "energy_above_hull_meV_per_atom": 0, "band_gap_eV": 0.72, "band_gap_with_spin_orbit_eV": 0.72, "magnetic_order_without_4f_moments": "antiferromagnetic"}, "notes_on_the_results": {"notes": ["HSE06 with spin–orbit coupling isn't set up here for magnets. The change that the coupling makes in VASP's r²SCAN would leave a gap of 1.88 eV, but what it does to this partly filled shell there needn't hold in HSE06."]}, "run_times": {"this_property": ["Our DFT code, HSE06 single point (20 atoms, 32 k-points, spin-polarised): 94 s on 16 vCPUs (AMD EPYC)."]}}